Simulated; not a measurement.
{"formula": "C2H14Mn2N2O10P2", "space_group": "P1", "property": "spontaneous polarisation and its reversal", "method": {"name": "r²SCAN+U+rVV10 (U = 1.7 eV on Mn), with a search for a non-polar structure from which the Berry phase could be followed, at 0 K", "program": "The DFT code, with our own scripts for that search", "known_error": "In our tests on eight crystals a second program repeated the reference's energy within about 4 meV per atom, but those references all had sound paths to their crystals, and lay less than 200 meV per atom above them."}, "notes": ["The reference was relaxed with its symmetry held, and is given with its own axes, origin and order of sites.", "Of three far references that were found, DFT was given only the one that a learned potential, PET-OMat, chose after relaxing each itself. No value here is the potential's.", "References were sought only in the crystal's primitive cell. An antipolar order that needs a larger cell wasn't tried, and could lie far lower, even below the crystal.", "The remaining notes are on the crystal's structure and ground state.", "In our tests on oxides of divalent Mn or Ni, the gap in r²SCAN with a U was mostly too narrow, by up to 1.8 eV.", "r²SCAN+U+rVV10 can choose the wrong magnetic order, or give one to a crystal that really has none."], "caution": "Some of these results are doubtful; see the notes after them.", "structure": {"cell": {"a": 4.886, "b": 5.759, "c": 9.879, "alpha": 77.82, "beta": 87.87, "gamma": 85.13}, "sites": [["N", "1a", 0, 0, 0], ["N", "1a", 0.4366, 0.487, 0.9043], ["H", "1a", 0.06, 0.4513, 0.281], ["H", "1a", 0.1515, 0.0295, 0.0651], ["H", "1a", 0.2885, 0.4648, 0.8372], ["H", "1a", 0.4391, 0.0925, 0.6361], ["H", "1a", 0.4407, 0.3413, 0.9892], ["H", "1a", 0.453, 0.6863, 0.0588], ["H", "1a", 0.4763, 0.8533, 0.8857], ["H", "1a", 0.5528, 0.8353, 0.6187], ["H", "1a", 0.6279, 0.4757, 0.8531], ["H", "1a", 0.8102, 1.0078, 0.0505], ["H", "1a", 0.9563, 0.7199, 0.2761], ["H", "1a", 0.9631, 0.6326, 0.0238], ["H", "1a", 0.9907, 0.1434, 0.9136], ["H", "1a", 0.9896, 0.7927, 0.8489], ["Mn", "1a", 0.0677, 0.9798, 0.4753], ["Mn", "1a", 0.5675, 0.4937, 0.4297], ["C", "1a", 0.0657, 0.7725, 0.9536], ["C", "1a", 0.3742, 0.7113, 0.9543], ["P", "1a", 0.5118, 0.0617, 0.2702], ["P", "1a", 0.9946, 0.4323, 0.634], ["O", "1a", 0.3051, 0.4273, 0.6077], ["O", "1a", 0.3602, 0.2651, 0.3323], ["O", "1a", 0.3764, 0.8314, 0.3441], ["O", "1a", 0.3859, 0.9317, 0.6387], ["O", "1a", 0.4677, 0.1018, 0.1133], ["O", "1a", 0.8192, 0.0399, 0.2979], ["O", "1a", 0.8501, 0.6786, 0.566], ["O", "1a", 0.866, 0.2495, 0.5646], ["O", "1a", 0.8974, 0.5665, 0.2661], ["O", "1a", 0.9373, 0.3821, 0.7911]], "relaxed_in": "r²SCAN+U+rVV10 (U = 1.7 eV on Mn)", "starting_structure": "a measured one from the Crystallography Open Database"}, "values": {"spontaneous_polarisation_μC_per_cm2": null, "switching_barrier_upper_bound_meV_per_atom": null, "polar_well_depth_upper_bound_meV_per_atom": 18.9, "ideal_switching_field_upper_bound_MV_per_cm": null, "reference_energy_above_the_crystal_meV_per_atom": 18.9, "reference_structure": {"space_group": "P-1", "cell": {"a": 4.986, "b": 5.903, "c": 9.709, "alpha": 104.42, "beta": 92.69, "gamma": 93.52}, "sites": [["N", "2i", 0.203, 0.2413, 0.4477], ["H", "2i", 0.0415, 0.2681, 0.3829], ["H", "2i", 0.2276, 0.3902, 0.5353], ["H", "2i", 0.2298, 0.8792, 0.4195], ["H", "2i", 0.2548, 0.0467, 0.6002], ["H", "2i", 0.3328, 0.6517, 0.1723], ["H", "2i", 0.3781, 0.243, 0.3948], ["H", "2i", 0.4457, 0.8896, 0.142], ["Mn", "2i", 0.0767, 0.2401, 0.9773], ["C", "2i", 0.1505, 0.0238, 0.4957], ["P", "2i", 0.3332, 0.6788, 0.8166], ["O", "2i", 0.1603, 0.5003, 0.8731], ["O", "2i", 0.2422, 0.924, 0.8927], ["O", "2i", 0.2826, 0.6415, 0.6551], ["O", "2i", 0.2917, 0.8145, 0.1763], ["O", "2i", 0.3678, 0.3412, 0.1488]]}}, "ground_state": {"method": "r²SCAN+U+rVV10", "program": "dft", "energy_above_hull_meV_per_atom": 42, "magnetic_order": "ferrimagnetic"}, "notes_on_the_results": {"notes": ["No polarisation or barrier is given. The reference is a non-polar structure halfway to the reversed crystal, but the moments change on the way to it. Each atom is taken straight to a nearby place of its kind in the reversed copy, so routes on which a group turns far, and most on which layers slide, aren't tried.", "The search went on to far references, which take a large shear, or a shift of over 1.2 Å for some atom or 0.56 Å as a root mean square. Their paths' values are printed only for comparison, since a real crystal may well not switch by so long a route.", "A far one, in space group P-1, lies 31.4 meV per atom above the crystal. Its unrelaxed path's barrier is 319 meV per atom, and it carries 57.7 μC/cm².", "The remaining notes are on the crystal's structure and ground state.", "Its opposed Mn moments are equal, as in an antiferromagnet, and it counts as ferrimagnetic only because no symmetry relates their sites."]}, "run_times": {"this_property": ["r²SCAN+U+rVV10 relaxation, 5 runs (32 atoms, spin-polarised): from 15 s (40 k-points, 2 steps) to 78 s (40 k-points, 16 steps) on 16 vCPUs (AMD EPYC), summing to 3.8 min.", "r²SCAN+U+rVV10 single point with band energies, 4 runs (32 atoms, spin-polarised): from 33 s (162 k-points, bands at 37 k-points) to 70 s (150 k-points, bands at 144 k-points) on 16 vCPUs (AMD EPYC), summing to 3.4 min.", "r²SCAN+U+rVV10 single point with Berry-phase polarisation, 34 runs (32 atoms, spin-polarised): from 17 s to 33 s (both of those: 90 k-points) on 16 vCPUs (AMD EPYC), summing to 15 min.", "The learned potential PET-OMat, screening of polarisation-switching paths (32 atoms, 3 paths): 81 s on 4 vCPUs (AMD EPYC).", "Together these used 6.0 vCPU-hours."]}}